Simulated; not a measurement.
{"formula": "WMo3Te6Se2", "space_group": "P3m1", "property": "spin–orbit splittings at the band edges", "method": {"name": "r²SCAN with spin–orbit coupling", "program": "dft", "known_error": "In our tests on 11 semiconductors with no atom heavier than tellurium, r²SCAN's split-off energies were typically 5% under the measured ones (in Carrier and Wei, arXiv:cond-mat/0403409), while its gaps are usually too narrow, and its spin splittings have had only one test against measurement (Sakano et al., arXiv:1205.3005)."}, "notes": ["The bands, and so the gap, were made self-consistent with spin–orbit coupling, with no atom moved.", "The remaining notes are on the crystal's structure and ground state.", "With spin–orbit coupling a gap in r²SCAN+rVV10 is usually too narrow, so it needn't be nearer the real one than the gap without."], "caution": "The crystal's structure or ground state is in some doubt; see the notes after the results.", "structure": {"cell": {"a": 3.479, "c": 27.849}, "sites": [["W", "1a", 0, 0, 0], ["Mo", "1a", 0, 0, 0.4858], ["Mo", "1b", "1/3", "2/3", 0.2429], ["Mo", "1b", "1/3", "2/3", 0.7428], ["Te", "1a", 0, 0, 0.6775], ["Te", "1a", 0, 0, 0.8081], ["Te", "1b", "1/3", "2/3", 0.0655], ["Te", "1b", "1/3", "2/3", 0.4205], ["Te", "1b", "1/3", "2/3", 0.5511], ["Te", "1b", "1/3", "2/3", 0.9345], ["Se", "1a", 0, 0, 0.1853], ["Se", "1a", 0, 0, 0.3005]], "relaxed_in": "r²SCAN+rVV10", "starting_structure": "a calculated one from the Alexandria database"}, "values": {"r²SCAN_gap_without_the_coupling_eV": 0.2, "r²SCAN_gap_with_the_coupling_eV": 0.0}, "ground_state": {"method": "r²SCAN+rVV10", "program": "dft", "energy_above_hull_meV_per_atom": 44, "magnetic_order": "none"}, "notes_on_the_results": {"notes": ["With the coupling any gap is under 0.05 eV in this functional, so there are no band edges to tell of.", "HSE06 with the coupling keeps a gap, of 0.08 eV.", "The remaining notes are on the crystal's structure and ground state.", "In r²SCAN+rVV10, a gap as narrow as this crystal's is often half the real one, or less."]}, "run_times": {"this_property": ["r²SCAN single point, 2 runs (12 atoms): 12 s (49 k-points) and 18 s (144 k-points) on 4 vCPUs (AMD EPYC).", "r²SCAN single point with band energies (12 atoms, 144 k-points, bands at 61 k-points): 11 s on 16 vCPUs (AMD EPYC).", "r²SCAN single point with band energies (12 atoms, 144 k-points, bands at 5 k-points): 36 s on 4 vCPUs (Intel Xeon).", "r²SCAN+SOC single point with band energies (12 atoms, 64 k-points, with a search for the band edges over many further k-points): 67 s on 16 vCPUs (AMD EPYC).", "Together these used 25 vCPU-minutes."]}}